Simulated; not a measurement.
{"formula": "La3Ni4Ge4", "space_group": "Immm", "property": "vacancy", "of": {"defect": "La vacancy", "site": ["La", "4j", 0.5, 0, 0.3489], "charge": 0}, "method": {"name": "r²SCAN supercell, relaxed in a fixed cell", "program": "dft", "known_error": "In 25 pure metals the vacancy's energy was 0.3 eV from the measured one on average and up to 1.1 eV off; no alloy or metallic compound was checked, and of magnetic compounds only two oxides, whose O vacancies were 0.3 and 0.9 eV too high."}, "notes": ["It is in a supercell of 55 atoms that repeats every 9.4 Å.", "In the compound the chemical potential of La is at most its element's, and wherever it is lower, the vacancy costs less by as much.", "An element's sites are numbered in the order in which the structure lists them."], "values": {"formation_energy_with_its_atom_put_in_its_element_eV": 4.43, "the_same_with_no_atom_moved_eV": 4.5, "element_as": "double hcp La (space group P6_3/mmc)", "change_of_net_moment_muB": 0.0}, "structure": {"cell": {"a": 4.232, "b": 4.197, "c": 23.947}, "sites": [["La", "2a", 0, 0, 0], ["La", "4j", 0.5, 0, 0.3489], ["Ni", "4i", 0, 0, 0.2483], ["Ni", "4j", 0.5, 0, 0.0998], ["Ge", "4i", 0, 0, 0.4461], ["Ge", "4j", 0.5, 0, 0.2005]], "relaxed_in": "r²SCAN", "starting_structure": "a calculated one from the Open Quantum Materials Database"}, "ground_state": {"method": "r²SCAN", "program": "dft", "energy_above_hull_meV_per_atom": 0, "magnetic_order": "none"}, "notes_on_the_results": {"notes": ["Of the sites that DFT relaxed, the cheapest is La2.", "Relaxing moves the nearest atoms: 8 Ni by 0.03 Å inwards on average; 7 Ge by 0.01 Å inwards on average.", "A learned potential (PET-OMat) gave DFT its first guesses, and found no other low minimum by pushing the atoms around this vacancy. Also relaxed: La1, 0.27 eV higher (its largest move is Ge's 0.06 Å). That comparison is only on the relaxation's coarser k-points."]}, "run_times": {"this_property": ["The learned potential PET-OMat, relaxations of a supercell with a vacancy (54 atoms, 2 defect positions): 43 s on 16 vCPUs (AMD EPYC).", "r²SCAN relaxation in a fixed cell, 3 runs (18 k-points): from 43 s to 98 s (both of those: 54 atoms, 5 steps) on 16 vCPUs (AMD EPYC), summing to 3.6 min.", "r²SCAN single point, 8 runs: from 28 s (11 atoms, 720 k-points) to 6.2 min (54 atoms, 144 k-points) on 16 vCPUs, summing to 15 min.", "r²SCAN single point (11 atoms, 90 k-points): 16 s on 4 vCPUs (AMD EPYC).", "Together these used 5.1 vCPU-hours.", "Its runs, timed or not, include those on the perfect crystal, but not any shared ones behind its element's energy."]}}